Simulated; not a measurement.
{"formula": "CoMnCr2O6", "space_group": "R3", "property": "magnetic ground state among collinear orders", "method": {"name": "r²SCAN+U (U = 2.3 eV on Co, 1.7 eV on Mn and 1 eV on Cr)", "program": "dft", "known_error": "On oxides and halides with a U in our tests, it told rightly whether a magnet has a net moment or is an antiferromagnet in 158 of 184, missed measured ordered moments by 0.3 μB on average, and gave an order to 10 of 11 that really have none. Its competing phases and elements may have used one too. Put on one zero, their energies agreed within 0.13 meV per atom in nine of ten, but about one magnetic run in fifty ended in another state."}, "notes": ["The moments are spins alone, and a site's is that within a sphere whose radius is about 0.4 of its atom's shortest bond.", "A label such as Cr1 counts that element's sites, in the structure's order.", "In our tests on oxides, the gap in r²SCAN with a U missed measured ones by 0.5 eV on average, and was about as often too wide as too narrow."], "caution": "Some of these results are doubtful; see the notes after them.", "structure": {"cell": {"a": 4.991, "c": 13.526}, "sites": [["Co", "3a", 0, 0, 0], ["Mn", "3a", 0, 0, 0.486], ["Cr", "3a", 0, 0, 0.2886], ["Cr", "3a", 0, 0, 0.7948], ["O", "9b", 0.0157, 0.3003, 0.3919], ["O", "9b", 0.021, 0.6742, 0.5528]], "relaxed_in": "r²SCAN+U (U = 2.3 eV on Co, 1.7 eV on Mn and 1 eV on Cr)", "starting_structure": "a calculated one from the Alexandria database"}, "values": {"magnetic_order": "ferrimagnetic", "kind_of_order_is_decided_in_this_method": true, "net_moment_μB_per_formula_unit": 6.0, "magnetisation_T": 0.72, "site_moments_μB": {"Co": -2.53, "Mn": 2.75, "Cr1": 2.44, "Cr2": 2.41, "O1": -0.07, "O2": -0.04}, "list_of_orders": [{"order": "the ground state's order (spins opposed in none of the Cr1–Mn pairs at 2.67 Å, all of the Co–Cr2 pairs at 2.78 Å, none of the Cr2–Mn pairs at 2.91 Å, none of the Cr1–Cr2 pairs at 3.62 Å, none at 3.71 Å and all of the Co–Mn pairs at 3.78 Å)", "energy_meV_per_magnetic_atom": -28}, {"order": "spins opposed in all of the Cr1–Mn pairs at 2.67 Å, none of the Co–Cr2 pairs at 2.78 Å, none of the Cr2–Mn pairs at 2.91 Å, none of the Cr1–Cr2 pairs at 3.62 Å, all at 3.71 Å and none of the Co–Mn pairs at 3.78 Å", "energy_meV_per_magnetic_atom": -12.2}, {"order": "spins opposed in all of the Cr1–Mn pairs at 2.67 Å, all of the Co–Cr2 pairs at 2.78 Å, none of the Cr2–Mn pairs at 2.91 Å, all of the Cr1–Cr2 pairs at 3.62 Å, all at 3.71 Å and all of the Co–Mn pairs at 3.78 Å", "energy_meV_per_magnetic_atom": -9.1}, {"order": "parallel spins", "energy_meV_per_magnetic_atom": 0}, {"order": "Co and Mn opposed to Cr (spins opposed in all of the Cr1–Mn pairs at 2.67 Å, all of the Co–Cr2 pairs at 2.78 Å, all of the Cr2–Mn pairs at 2.91 Å, none of the Cr1–Cr2 pairs at 3.62 Å, none at 3.71 Å and none of the Co–Mn pairs at 3.78 Å)", "energy_meV_per_magnetic_atom": 2.3}, {"order": "Co and Cr opposed to Mn (spins opposed in all of the Cr1–Mn pairs at 2.67 Å, none of the Co–Cr2 pairs at 2.78 Å, all of the Cr2–Mn pairs at 2.91 Å, none of the Cr1–Cr2 pairs at 3.62 Å, none at 3.71 Å and all of the Co–Mn pairs at 3.78 Å)", "energy_meV_per_magnetic_atom": 9.2}]}, "ground_state": {"method": "r²SCAN+U", "program": "dft", "energy_above_hull_meV_per_atom": 27}, "notes_on_the_results": {"notes": ["By their coarse meshes of k-points, the list's energies can be several meV off.", "Spins are parallel out to 2.67 Å, and opposed in all of the Co–Cr2 pairs at 2.77 Å and in none of the Cr2–Mn pairs at 2.90 Å.", "This is the lowest state found from 32 collinear starts. The list's distances and energies, per Co or Mn or Cr atom, are from rougher runs with fewer k-points, on the structure relaxed from parallel spins. With the two compared states relaxed and with the full k-points, this state lies 30 meV per Co or Mn or Cr atom below parallel spins. The list leaves out further states, from −9.0 up.", "The electrons with a U may settle in several states, and this is the lowest that a search found in this cell."]}}